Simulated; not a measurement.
{"what": "The least recoil energy that knocks AlF off a surface, as in sputtering and in the ion step of plasma atomic layer etching", "surface": "AlN(10-10), with one F on each top Al and one H on each top N", "kick": "It's given to the group AlF, led by its Al, along the outward normal. All its atoms get the same velocity, whereas a real collision usually hits one. Of a recoil of the Al alone, only 59% would be the motion of the group as a whole, so its threshold could be quite different.", "series": "Other records change the material, its ending, the modifier, its coverage, the kicked atoms or the angle.", "method": "Born–Oppenheimer molecular dynamics in plane-wave PAW DFT, with r²SCAN in VASP, a cutoff of 400 eV and no dipole correction. It has Γ alone, Gaussian smearing of 0.08 eV, whose free energy it follows, and the PAW files Al, F, H and N.", "search": "The kicked atoms are given one common velocity, and the rest start still, at 0 K. Velocity Verlet moves them on VASP's forces, with no thermostat and a time step that keeps each move under about 0.1 Å. As bonds stretch, the electrons are solved again from spin-polarised starts, and a lower state is taken. A trial near the threshold then goes back to about where that state became the lower. The energy that it still gains is added to the outward motion of the kicked atoms and their ligands. A trial ends once the leading atom has turned back, or has come clear, with whatever it carries, by 2.5 Å more than the covalent radii's sum and at least 4 Å, or by 0.8 Å less once it's over the whole slab and pulled by under 0.2 eV/Å. One that does neither in 1.6 ps or 700 steps, or that nears the slab's next image, counts as not leaving. One that is clear counts as leaving if it has energy to spare. That is its kinetic energy along the normal, less the binding that remains and the numerical drift of the total energy, of which a hot molecule, or one with atoms that weren't kicked, is charged only its rise's share. The binding comes from the slab and the fragment calculated apart, each neutral and as it stands. Kicks are tried until one that takes it off and one that doesn't lie within 6%. That assumes that a stronger kick never does less, which can fail where the atom runs into others or can take them with it. Where that seemed likely, a weaker kick was tried too.", "limits": "This is one site and one direction, and counts only the first flight. What leaves is taken to be neutral, and the electrons stay in their lowest state that was found. Their total spin is free to change, which a real flight may be too quick for, and would then cost more. There are no vibrations, which would spread the threshold, and no spin–orbit coupling, which would lower it for a heavy open-shell atom. It isn't the ion energy at which sputtering begins, since an ion passes on only part of its energy, and that has to be turned outwards.", "check_against_measurements": "Three thresholds in r²SCAN were checked against electron-beam damage. A threshold's largest part is the energy to free an atom, which was checked by 24 elements' cohesive energies, without zero-point or spin–orbit terms. In r²SCAN those are a mean of 0.36 eV (6%) off, and the differences between elements 0.51 eV (25%), of which 94% have the right sign. The three thresholds meet the marks that were set beforehand, and those differences miss theirs, of 20%. Neither check has a surface of this sort, so it's unchecked.", "slab": "Al₄₈F₁₂H₁₂N₄₈, over 93 Å². The slab was cut from the bulk crystal, with 4 bilayers and the same ending on its back. That and the lowest 2 bilayers are held. The best arrangements from annealing with the learned potential PET-MAD-S were at most 0.01 eV lower in DFT. Its lattice is r²SCAN+rVV10's, from our DFT code. Its free atoms were relaxed in r²SCAN in VASP, to a largest force of 0.04 eV/Å.", "threshold_in_r²SCAN": {"eV": 14.4, "between_eV": [14.02, 14.74], "found": "as the middle of those two kicks, to within 2.5%", "the_Al_leaves_just_above_it_as": "AlF", "ratio_to_the_frozen_removal_energy": 1.55}, "the_kicked_atoms": {"about": "In r²SCAN, before the kick. Bonds are judged by distance, up to 1.25 times the covalent radii's sum, but none is counted between a compound's cations, and only one for an H on a non-metal. Bader's charges scatter by about 0.1 e between like atoms.", "kicked_mass_Da": 46.0, "depth_of_the_Al_under_the_highest_atom_Å": 1.56, "bonds_to_the_rest_Å": {"Al–N": [1.89, 1.89, 1.89]}, "bonds_within_the_group_Å": {"Al–F": [1.67]}, "Bader_charges_e": {"the_kicked_Al": 2.43, "the_whole_group": 1.58, "mean_of_the_atoms_that_hold_it": {"N": -2.28}}, "the_slab's_gap_on_these_k_points_eV": 5.3}, "frozen_removal_energy": {"about": "The energy to take the kicked atoms far away with every atom frozen, theirs and the slab's, as single points on the r²SCAN structure. The slab and the free atoms are each neutral, and each the lowest that a few starting spins led to. The other methods start from r²SCAN's electronic states, and only rVV10 has long-range dispersion. Nothing relaxes, so it's more than a desorption energy.", "eV": {"r²SCAN": 9.28, "r²SCAN+rVV10": 9.5, "PBEsol": 9.11, "RPBE": 7.9, "HSE06": 9.2}, "the_methods": "agree that it costs energy", "spread_eV": 1.6, "spread_%_of_r²SCAN's": 17.3, "moments_in_r²SCAN_μB": {"free AlF": 0, "the slab that is left": 2.0}}, "trials_in_r²SCAN": [{"kick_eV": 13.29, "outcome": "the Al turned back", "after_fs": 115, "steps_calculated": 79, "highest_rise_of_the_group's_centre_Å": 3.0, "drift_of_the_total_energy_%_of_the_kick": 1.8}, {"kick_eV": 14.02, "outcome": "the Al turned back", "after_fs": 128, "steps_calculated": 92, "highest_rise_of_the_group's_centre_Å": 3.1, "gained_by_changes_of_spin_state_eV": 0.02, "drift_of_the_total_energy_%_of_the_kick": 1.4}, {"kick_eV": 14.74, "outcome": "AlF leaves", "after_fs": 116, "steps_calculated": 87, "highest_rise_of_the_group's_centre_Å": 4.0, "kinetic_energy_along_the_normal_eV": 0.68, "binding_that_remains_eV": 0.15, "spare_eV": 0.5, "gained_by_changes_of_spin_state_eV": 0.04, "drift_of_the_total_energy_%_of_the_kick": 0.5}, {"kick_eV": 16.61, "outcome": "AlF leaves", "after_fs": 82, "steps_calculated": 59, "highest_rise_of_the_group's_centre_Å": 4.2, "kinetic_energy_along_the_normal_eV": 3.35, "binding_that_remains_eV": 0.08, "spare_eV": 3.27, "gained_by_changes_of_spin_state_eV": 0.03, "drift_of_the_total_energy_%_of_the_kick": 0.0}], "the_slowest_flight_that_left": {"about": "In r²SCAN, after the kick of 14.74 eV. The rise, the kinetic energy and the pull are along the normal, for the centre of mass of the kicked atoms with any ligands that hung on them, less any that have broken away. Their moment is that within the PAW spheres, which hold only part of it.", "columns": ["fs", "rise_Å", "kinetic_energy_eV", "the_cell's_potential_energy_eV", "pull_back_eV_per_Å", "moment_μB"], "rows": [[6.91, 0.53, 13.15, 1.51, 5.16, 0.0], [14.17, 1.04, 10.14, 4.08, 6.26, 0.0], [22.4, 1.53, 7.14, 6.85, 5.83, 0.0], [32.9, 2.04, 4.4, 9.04, 4.74, 0.0], [46.4, 2.55, 2.59, 10.44, 2.72, 0.16], [62.9, 3.02, 1.43, 11.02, 2.06, 0.24], [86.9, 3.5, 0.68, 11.61, 0.52, 0.18], [116.44, 4.0, 0.68, 10.53, 0.17, 0.06]], "hardest_pull_eV_per_Å": 6.26, "at_a_rise_of_Å": 1.04, "as_AlF_comes_clear": {"angle_from_the_normal_deg": 50, "kinetic_energy_of_its_sideways_motion_eV": 0.93, "kinetic_energy_of_its_rotation_and_vibration_eV": 0.01, "kinetic_energy_of_the_slab_eV": 2.65, "largest_move_of_an_atom_of_the_slab_Å": 1.07}}, "tests_of_the_method": {"The frozen removal energy in r²SCAN on a shifted 2×2 mesh": {"eV": 9.31, "difference_eV": 0.04, "difference_%": 0.4}}, "structure": {"about": "In Å, with atoms counted from 0.", "cell": [[10.556, 0.0, 0.0], [-4.685, 8.773, 0.0], [0.0, 0.0, 26.1]], "symbols": ["Al", "Al", "Al", "Al", "Al", "Al", "N", "N", "N", "N", "N", "N", "Al", "Al", "Al", "Al", "Al", "Al", "N", "N", "N", "N", "N", "N", "Al", "Al", "Al", "Al", "Al", "Al", "N", "N", "N", "N", "N", "N", "Al", "Al", "Al", "Al", "Al", "Al", "N", "N", "N", "N", "N", "N", "Al", "Al", "Al", "Al", "Al", "Al", "N", "N", "N", "N", "N", "N", "Al", "Al", "Al", "Al", "Al", "Al", "N", "N", "N", "N", "N", "N", "Al", "Al", "Al", "Al", "Al", "Al", "N", "N", "N", "N", "N", "N", "Al", "Al", "Al", "Al", "Al", "Al", "N", "N", "N", "N", "N", "N", "F", "F", "F", "F", "F", "F", "H", "H", "H", "H", "H", "H", "F", "F", "F", "F", "F", "F", "H", "H", "H", "H", "H", "H"], "positions": [[4.118, 2.172, 3.552], [1.775, 6.559, 3.552], [6.856, 3.635, 3.552], [4.513, 8.021, 3.552], [-0.962, 5.097, 3.552], [1.38, 0.71, 3.552], [3.226, 3.841, 3.597], [0.884, 8.228, 3.597], [5.964, 5.304, 3.597], [8.307, 0.917, 3.597], [-1.854, 6.766, 3.597], [0.489, 2.379, 3.597], [4.294, 5.137, 4.45], [6.636, 0.751, 4.45], [-3.524, 6.599, 4.45], [-1.182, 2.213, 4.45], [-0.787, 8.061, 4.45], [1.556, 3.675, 4.45], [3.41, 6.792, 4.467], [5.753, 2.406, 4.467], [-4.408, 8.254, 4.467], [-2.066, 3.868, 4.467], [3.015, 0.944, 4.467], [0.672, 5.33, 4.467], [5.476, 2.924, 6.25], [3.133, 7.311, 6.25], [-2.342, 4.386, 6.25], [0.0, 0.0, 6.25], [0.395, 5.848, 6.25], [2.738, 1.462, 6.25], [4.581, 4.6, 6.236], [6.924, 0.213, 6.236], [-3.237, 6.062, 6.236], [-0.894, 1.675, 6.236], [-0.5, 7.524, 6.236], [1.843, 3.137, 6.236], [5.673, 5.849, 7.14], [8.015, 1.463, 7.14], [-2.146, 7.312, 7.14], [0.197, 2.925, 7.14], [5.278, 0.001, 7.14], [2.935, 4.387, 7.14], [4.778, 7.524, 7.15], [7.121, 3.137, 7.151], [1.646, 0.213, 7.15], [-0.697, 4.6, 7.15], [4.383, 1.675, 7.15], [2.041, 6.062, 7.15], [6.844, 3.656, 8.94], [4.501, 8.042, 8.94], [-0.974, 5.118, 8.94], [1.369, 0.732, 8.94], [1.764, 6.58, 8.94], [4.107, 2.194, 8.94], [5.95, 5.33, 8.929], [8.293, 0.944, 8.929], [-1.868, 6.792, 8.929], [0.475, 2.406, 8.929], [0.87, 8.254, 8.929], [3.213, 3.868, 8.929], [-3.514, 6.579, 9.829], [-1.171, 2.193, 9.829], [-0.776, 8.041, 9.829], [1.567, 3.655, 9.829], [6.647, 0.731, 9.829], [4.305, 5.118, 9.829], [-4.408, 8.254, 9.843], [-2.065, 3.868, 9.844], [3.015, 0.944, 9.843], [0.672, 5.33, 9.844], [5.753, 2.406, 9.843], [3.41, 6.792, 9.844], [-2.352, 4.405, 11.63], [-0.011, 0.018, 11.629], [0.386, 5.867, 11.629], [2.728, 1.481, 11.629], [3.123, 7.329, 11.63], [5.466, 2.943, 11.628], [-3.236, 6.06, 11.612], [-0.894, 1.674, 11.612], [-0.498, 7.522, 11.612], [1.844, 3.136, 11.612], [6.924, 0.212, 11.612], [4.582, 4.598, 11.612], [-2.134, 7.29, 12.523], [0.209, 2.903, 12.524], [0.604, 8.753, 12.524], [2.947, 4.366, 12.525], [8.027, 1.442, 12.524], [5.684, 5.828, 12.524], [1.661, 0.184, 12.479], [-0.681, 4.571, 12.481], [4.399, 1.647, 12.48], [2.056, 6.033, 12.482], [7.136, 3.109, 12.481], [4.794, 7.495, 12.481], [-1.851, 6.76, 14.078], [0.493, 2.373, 14.078], [0.886, 8.224, 14.079], [3.23, 3.835, 14.079], [8.311, 0.912, 14.079], [5.967, 5.299, 14.079], [1.489, 0.505, 13.443], [-0.85, 4.892, 13.445], [4.229, 1.97, 13.443], [1.884, 6.354, 13.445], [6.963, 3.43, 13.444], [4.622, 7.816, 13.444], [4.399, 1.645, 2.0], [2.057, 6.031, 2.0], [7.137, 3.107, 2.0], [4.794, 7.494, 2.0], [-0.681, 4.57, 2.0], [1.662, 0.183, 2.0], [3.056, 4.161, 2.636], [0.713, 8.548, 2.637], [5.794, 5.623, 2.637], [8.136, 1.237, 2.637], [-2.025, 7.085, 2.637], [0.318, 2.699, 2.636]], "held_atoms": [0, 1, 2, 3, 4, 5, 6, 7, 8, 9, 10, 11, 12, 13, 14, 15, 16, 17, 18, 19, 20, 21, 22, 23, 24, 25, 26, 27, 28, 29, 30, 31, 32, 33, 34, 35, 36, 37, 38, 39, 40, 41, 42, 43, 44, 45, 46, 47, 108, 109, 110, 111, 112, 113, 114, 115, 116, 117, 118, 119], "kicked_atoms": [85, 97], "direction_of_the_kick": [0, 0, 1], "moves_of_over_0.2_Å_by_the_end_of_the_trial_at_14.74_eV": {"N 79": [-0.22, -0.28, -0.04], "N 81": [0.35, 0.03, -0.04], "Al 84": [0.03, -0.05, 0.2], "Al 85": [-0.7, 1.31, 3.93], "Al 87": [0.04, -0.06, 0.2], "Al 88": [0.03, -0.06, 0.2], "N 91": [-0.1, 0.2, 0.12], "N 93": [0.1, -0.07, 0.22], "N 94": [0.0, -0.12, 0.22], "F 96": [-0.2, 0.39, 0.3], "F 97": [-0.82, 1.52, 4.1], "F 99": [-0.34, -0.02, 0.2], "F 100": [0.22, 0.27, 0.2], "H 102": [-0.09, 0.17, -0.09], "H 103": [0.48, -0.9, -0.3], "H 105": [0.12, -0.08, 0.22], "H 106": [0.0, -0.13, 0.22]}}, "run_times": ["r²SCAN relaxation in VASP (120 atoms): 447 s on 32 vCPUs (AMD EPYC).", "single point in VASP (r²SCAN), 6 runs (118 to 120 atoms): 47 to 886 s each on 32 vCPUs (AMD EPYC).", "single points of a free atom or molecule in VASP, in several spin states (r²SCAN), 3 runs (2 atoms): 37 to 43 s each on 16 vCPUs (AMD EPYC).", "a leg of a r²SCAN trajectory in VASP, 7 runs (120 atoms): 714 to 4,670 s each on 32 vCPUs (AMD EPYC, Intel Xeon).", "single points in VASP (r²SCAN, r²SCAN+rVV10, PBEsol, RPBE), 2 runs (118 to 120 atoms): 142 to 1,132 s each on 32 vCPUs (AMD EPYC).", "single points of a free atom or molecule in VASP, in several spin states (r²SCAN, r²SCAN+rVV10, PBEsol, RPBE) (2 atoms): 61 s on 16 vCPUs (AMD EPYC).", "r²SCAN single point in VASP, with Bader's charges by critic2 (120 atoms): 188 s on 32 vCPUs (Intel Xeon).", "single points in VASP (r²SCAN, HSE06), 2 runs (118 to 120 atoms): 394 to 704 s each on 32 vCPUs (AMD EPYC).", "single points of a free atom or molecule in VASP, in several spin states (r²SCAN, HSE06) (2 atoms): 51 s on 16 vCPUs (AMD EPYC)."]}